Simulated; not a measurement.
{"formula": "CuAu6Ga", "space_group": "I4/mmm", "property": "optical response and colour of a metal", "method": {"name": "r²SCAN", "program": "dft", "known_error": "In our tests on 21 metals, its reflectance near 633 nm missed the measured one by 4 percentage points in the median, but by 19 to 28 in copper, TiN and AuAl₂, and in an earlier test by 38 in VN."}, "notes": ["The spectrum is that of independent particles, without local fields or spin–orbit coupling. The free electrons' damping isn't calculated, but taken as 0.1 eV. The transitions between bands are smeared by 0.1 eV, and their lifetimes, which would smooth peaks and dips, are left out.", "A reflectance is a flat surface's at normal incidence, and the colour is that of its mirror reflection in daylight. They and ε are means over polarisations. The film is free-standing and has that mean ε, and the sunlight is AM1.5G. The sphere is far smaller than the wavelength, and a value for a range is a mean over photon energy.", "r²SCAN puts the filled d bands of Au too high, so any transitions from them begin too low, in a true metal by some tenths of an eV.", "The lowest plasmon is taken as the first energy at which ε₁ rises through zero with an ε₂ under 2, or under 5 if that zero is sharp."], "values": {"unscreened_plasma_energy_of_free_electrons_eV": 7.48, "least_unscreened_plasma_energy_over_polarisations_eV": 6.57, "polarisation_of_plasmon_and_onset": "across c", "lowest_plasmon_eV": null, "interband_onset_eV": null, "reflectance_percent": {"450 nm": 50, "550 nm": 61, "633 nm": 84, "650 nm": 86}, "permittivity_at_633_nm": {"ε1": -13, "ε2": 4.9}, "interband_ε2": {"0.5 eV": 129, "0.75 eV": 37, "1 eV": 19, "1.25 eV": 16, "1.5 eV": 8.4, "2 eV": 4.2, "3 eV": 8.4, "5 eV": 4.9}, "plasmonic_quality_−ε1/ε2_at_633_nm": 2.7, "colour_CIELAB": {"L*": 85, "a*": 10, "b*": 14, "C*": 17}, "sunlight_absorbed_by_an_opaque_piece_percent": 22, "daylight_through_a_10_nm_film_percent": 47, "width_of_hyperbolic_range_eV": 0.0, "absorption_of_a_small_sphere_in_water_um2_per_um3": {"400 to 700 nm": 27, "700 to 1350 nm": 1.5}, "mean_interband_ε2_from_800_to_2500_nm": 32}, "structure": {"cell": {"a": 4.112, "c": 15.594}, "sites": [["Cu", "2a", 0, 0, 0], ["Au", "4e", 0, 0, 0.2482], ["Au", "8g", 0, 0.5, 0.1134], ["Ga", "2b", 0, 0, 0.5]], "relaxed_in": "r²SCAN", "starting_structure": "a calculated one from the Alexandria database"}, "ground_state": {"method": "r²SCAN", "program": "dft", "energy_above_hull_meV_per_atom": 19, "magnetic_order": "none"}, "notes_on_the_results": {"notes": ["The free electrons' plasma energy is 7.48 eV (7.9 across c and 6.6 along c). The plasmon is given for light polarised across c, where the crystal conducts best. That polarisation's ε₁ first rises through zero at 5.09 eV, but with an ε₂ of 4.9 that is too damped to count as a plasmon. With such a loss a zero counts only if its width is under a fifth of its energy, and this one's width is 4.53 eV. That polarisation has no plasmon up to 23 eV.", "Up to 8 eV, the mean ε₂ of the transitions between bands has a local peak of 8.6 at 3.1 eV. For light polarised across c, the ε₂ of the transitions between bands is already over 1 at 0.3 eV, the lowest energy that is looked at, so no onset is given.", "The absorption of a small sphere of it in water has no strong, clear peak between 0.5 and 5 eV, but rises to 77 μm² per μm³ by 5 eV. The sphere's plasmon needs ε₁ near −3.5 and a small ε₂.", "From 6.43 eV to 7.01 eV, ε₁ is negative for one polarisation and positive for another, and that is the widest of several such stretches. But to count as hyperbolic it has to be larger in size than ε₂ in both, and no such range is 0.05 eV wide. Within that stretch it comes nearest at 6.60 eV, where ε is 0.31 + 4.9i across c and −0.07 + 4.8i along c."]}, "run_times": {"this_property": ["r²SCAN single point with independent-particle optics (8 atoms, 512 k-points, 116 bands, k·p interpolation between the k-points): 95 s on 4 vCPUs (AMD EPYC)."]}}